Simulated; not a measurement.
{"formula": "PbTiO3", "space_group": "P2/c", "property": "large polarons", "method": {"name": "r²SCAN, by Fröhlich's model and Feynman's solution of it, from the band masses, the Born charges and the vibrations at Γ", "program": "dft", "known_error": "In our tests on six simple semiconductors and halides, the electrons' coupling lay within 20% of the value that follows from measurements in five (listed by Devreese, arXiv:cond-mat/0004497) and was half of it in CuCl (whose measured phonon we took from memory), and holes, edges of d or f bands and compounds of Pb, Bi or Po weren't tested."}, "notes": ["Spin–orbit coupling is left out. Where an edge is made of the levels of Pb, other than s levels, it can change that carrier's mass severalfold, and the other values change with the mass.", "Masses are in electron masses, at the polar phonons' energy from each band edge, and α is the Fröhlich coupling. The model leaves out short-range forces, which can trap a carrier whatever its α.", "Here k is in the reciprocal vectors of the cell that is given.", "The remaining notes are on the crystal's structure and ground state.", "In a wide-gap oxide of Ti, V, Nb, Ta, Mo or W, the gap in r²SCAN is typically 0 to 15% below the measured edge of absorption, by our tests.", "With spin–orbit coupling a gap in r²SCAN is usually too narrow, so it needn't be nearer the real one than the gap without."], "caution": "Some of these results are doubtful; see the notes after them.", "values": {"electron_frohlich_coupling": null, "electron_polaron_binding_meV": null, "electron_polaron_mass_m_e": null, "hole_frohlich_coupling": 2.97, "hole_polaron_binding_meV": 172, "hole_polaron_mass_m_e": 2.5, "mean_longitudinal_polar_phonon_meV": 55}, "structure": {"cell": {"a": 5.68, "b": 5.169, "c": 6.022, "beta": 105.38}, "sites": [["Pb", "2e", 0, 0.2089, 0.25], ["Ti", "2f", 0.5, 0.706, 0.25], ["O", "2b", 0.5, 0.5, 0], ["O", "4g", 0.2293, 0.1032, 0.6521]], "relaxed_in": "r²SCAN", "starting_structure": "a calculated one from the Alexandria database"}, "ground_state": {"method": "r²SCAN", "program": "dft", "energy_above_hull_meV_per_atom": 52, "magnetic_order": "none"}, "notes_on_the_results": {"notes": ["ε∞ is 4.47 and ε₀ is 15.7, and 1/ε∞ − 1/ε₀, as a mean over directions, is 0.154. The longitudinal polar modes that screen most lie between 22 and 107 meV. One mean stands for them only roughly.", "Electrons, at the zone-boundary point k = (0.5, 0, 0): the conductivity mass is 0.89, and α uses ⟨√m⟩² = 0.91. Summed over the polar modes, α is 2.48, and with a mean phonon of 56 meV the length √(ħ/2mω) is 8.7 Å. The polaron is bound by 142 meV, and its mass is 1.5. None of these numbers for the electrons counts as a value, since in r²SCAN another valley at the zone-boundary point k = (0.5, 0.5, 0), or a flat stretch of the band, lies within 0.05 eV of their edge, and the model leaves that out.", "Holes, at the zone-boundary point k = (0.5, 0.5, 0): the conductivity mass is 1.1, and α uses ⟨√m⟩² = 1.3. Summed over the polar modes, α is 2.97, and with a mean phonon of 56 meV the length √(ħ/2mω) is 7.2 Å. The polaron is bound by 172 meV, and its mass is 2.5. With the band's anisotropy, the coupling is taken to add to the polaron's mass as α = 3.54 would in a round band. By direction and band, the masses run from about 0.57 to 2.3 or more, so one mass stands for them only roughly.", "The remaining notes are on the crystal's structure and ground state.", "The crystal's relaxation began in space group C2/c with 20 atoms in the primitive cell, and ended within 0.03 Å of the higher symmetry of space group P2/c.", "The crystal lies 52 meV per atom above another structure of this formula, a measured one (COD 2107521) in space group P4mm."]}, "run_times": {"this_property": ["r²SCAN DFPT Γ-point phonons, permittivity and Born charges with their ground state (10 atoms, 60 k-points, further k-points of its own for the field's response): 37 s on 16 vCPUs (Intel Xeon).", "r²SCAN DFPT Γ-point phonons with their ground state (10 atoms, 200 k-points): 44 s on 16 vCPUs (Intel Xeon).", "r²SCAN single point with band energies, 5 runs (10 atoms, 60 k-points): from 7 s (bands at 11 k-points) to 15 s (bands at 105 k-points) on 4 vCPUs (Intel Xeon), summing to 58 s.", "Together these used 25 vCPU-minutes."]}}